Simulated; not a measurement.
{"formula": "CaPdCuSi2", "space_group": "I-4m2", "property": "Bader charges", "method": {"name": "r²SCAN, with Bader's analysis of the density", "program": "our DFT code", "known_error": "In our tests on over 100 crystals, our DFT code's and VASP's mean charges of an element differed by 0.01 e in the median, and by about 0.3 e at most, in perchlorates, where our DFT code's match a calculation with all the electrons."}, "notes": ["A Bader charge is not an oxidation state: in a salt it's usually smaller, and in an alloy it also counts how the atoms share the space.", "Our own script averages the atoms' charges, and gives any maximum of the density on a bond between two like atoms of a non-metal or metalloid to those atoms.", "Electrons between the atoms, as in an electride, count as an atom's unless the density has a maximum there."], "values": {"mean_charges_e": {"Ca": 1.4, "Pd": -0.93, "Cu": -0.2, "Si": -0.14}, "mean_basin_volumes_Å3": {"Ca": 13.0, "Pd": 20.5, "Cu": 14.8, "Si": 17.8}}, "structure": {"cell": {"a": 4.13, "c": 9.83}, "sites": [["Ca", "2a", 0, 0, 0], ["Pd", "2c", 0, 0.5, 0.25], ["Cu", "2d", 0, 0.5, 0.75], ["Si", "4e", 0, 0, 0.3793]], "relaxed_in": "r²SCAN", "starting_structure": "a calculated one, made by putting other elements into a structure from the Materials Project or the Crystallography Open Database and relaxing it with the learned potential PET-OMat"}, "ground_state": {"method": "r²SCAN", "program": "our DFT code", "energy_above_hull_meV_per_atom": 11, "magnetic_order": "none"}, "run_times": {"this_property": ["Our DFT code, r²SCAN single point with Bader charges (5 atoms, 1,125 k-points): 17 s on 4 vCPUs (AMD EPYC)."]}}